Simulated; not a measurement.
{"material": "ZrCuSiP", "space_group": "P4/nmm (129)", "method": "Plane-wave PAW DFT in our DFT code, on a perfect, fully ordered crystal, which may really be disordered, or stable only at another pressure or temperature. The main method, r²SCAN, relaxed it at 0 K within its space group, and searched its primitive cell for a lower electronic or magnetic state. Its Fermi surface is in r²SCAN, PBEsol, LAK (the meta-GGA of Lebeda, Aschebrock and Kümmel), HSE06 and r²SCAN with spin–orbit coupling, all from that structure and any moments, with no further search. Spin–orbit coupling is left out unless it's named. The interpolated bands were cut into sheets at a row of energies, for a thermal mean at 295 K, and Chambers's formula was summed over the electrons' semiclassical orbits on them, without magnetic breakdown. Except in any section on phonons, the scattering isn't calculated. Every state is assumed to have either the same mean free path λ or the same relaxation time, whose size then cancels from the weak-field Hall coefficient. In r²SCAN with spin–orbit coupling the sheets are the program's coarser ones, since the run with the usual ones failed. The Hall tensors for assumed scattering in r²SCAN with spin–orbit coupling, at 295 K, and any bands' parts of them, come instead from further runs, in which our own code summed the weak-field limit of Chambers's formula over the sheets' triangles, with no orbits. Those sheets were cut at the usual accuracy, though in r²SCAN with spin–orbit coupling without the program's optional refinement.", "definitions": "The Hall tensor R is that of E = (R B) × J, and is negative for electrons. Its mean is a third of its trace. The Hall density is 1/|eR|, from that mean, and counts the carriers only for a single round pocket. ρλ is the resistivity times an equal path, and its mean is that of the mean conductivity. The Hall mobility is the size of the mean R over the mean resistivity, so in an anisotropic metal it mixes directions. It's left out where the anisotropy is extreme, or puts it above the mobility for every choice of axes. The ballistic conductance is per area of the named plane. x lies along a, y in the plane of a and b, and z at right angles to both.", "tests": "Our tests, as shares of a Hall tensor's largest component (or of 0.5e-10 m³/C, if that is more), for assumed scattering: in the main method, finer meshes and sheets moved about 4,000 metals' tensors at 0 K by a median 0.3%, about one in 100 by over 10%, and the worst by 56%. Our own sum over the triangles stands in for the orbits where the usual sheets failed, where ρλ differs over tenfold between directions, or where the tensors at 0 and 295 K lie very far apart. In PBEsol, VASP with BoltzTraP2 repeated 131 cells of up to 8 atoms within a median 2.5% for equal paths and 5% for equal times, though a tenth were over about 20% off, and the worst 73%. The finer settings moved the mean transverse magnetoresistance at 100 T nm by a median 0.3% of itself and up to 20%, where it's over 0.001%. HSE06's k-mesh is twice as coarse as the others', and neither it nor the phonons' meshes were tested.", "lab_check": "Our Hall coefficients missed their lab check, which was fixed beforehand for equal paths. In 15 nonmagnetic compounds at room temperature, two of them silicides and none an aluminide, the main method's differed from the measured ones by a median 59%, with one sign wrong, and 5 of 14 elements' signs were wrong too. For equal times the compounds' differed by 57%, with no sign wrong. With the phonons' own scattering they differed by 39%, with no sign wrong, in the 14 that gave a value. Most of the measurements are of films or were read off figures, and three doubtful ones were left out. Other studies of three of our worst misses, which we looked for only afterwards, differ from those used by up to tenfold and lie nearer to ours, so these figures may overstate our errors up to twofold.", "doubts": ["Some of these results are doubtful; see the notes after them."], "with_the_phonons'_scattering": {"method": "The linearised Boltzmann equation was solved at 295 K, at each functional's own 0 K lattice and without spin–orbit coupling, with harmonic phonons and their couplings from density-functional perturbation theory. It leaves out thermal expansion, anharmonicity, defects and all other scattering. The mean free path is ρλ over the resistivity, averaged over three axes.", "by_method": {"r²SCAN": {"Hall_coefficient_1e-10_m3_C": {"field along a": -8.68, "field along c": 3.9, "mean": -4.49}, "resistivity_uohm_cm": {"along a": 12.0, "along c": 33.2, "mean": 15.2}, "mean_free_path_nm": 20.3, "Hall_mobility_cm2_V_s": 29.0, "cell_lengths_A": [3.577, 3.577, 9.512]}}, "the_resistivity's_lab_check": "This method missed its lab check. At room temperature the main method differed from the measured phonon-limited resistivities of 10 compounds by a factor of 1.6 on average (7 too low). Studies of one compound can differ by 70%. It differed from 16 less certain values, most of which include defects' resistance, by a factor of 1.9 on average (15 too low)."}, "Hall_coefficient_at_295_K_for_assumed_scattering_1e-10_m3_C": {"r²SCAN": {"equal_mean_free_paths": {"field along a": -12.1, "field along c": -0.742, "mean": -8.32}, "equal_relaxation_times": {"field along a": -8.73, "field along c": 3.44, "mean": -4.68}}, "PBEsol": {"equal_mean_free_paths": {"field along a": -11.5, "field along c": -0.614, "mean": -7.88}, "equal_relaxation_times": {"field along a": -9.07, "field along c": 3.27, "mean": -4.95}}, "LAK": {"equal_mean_free_paths": {"field along a": -12.0, "field along c": -0.924, "mean": -8.29}, "equal_relaxation_times": {"field along a": -8.4, "field along c": 3.56, "mean": -4.42}}, "HSE06": {"equal_mean_free_paths": {"field along a": -13.6, "field along c": -0.687, "mean": -9.27}, "equal_relaxation_times": {"field along a": -8.67, "field along c": 3.79, "mean": -4.51}}, "r²SCAN with spin–orbit coupling": {"equal_mean_free_paths": {"field along a": -12.1, "field along c": -0.696, "mean": -8.3}, "equal_relaxation_times": {"field along a": -8.67, "field along c": 3.67, "mean": -4.55}}}, "its_mean_for_equal_paths": {"sign": "All 5 methods with a value have it negative, though they share that assumption.", "range_across_methods_1e-10_m3_C": 1.39, "as_percent_of_their_mean_size": 17.0}, "from_that_mean": {"r²SCAN": {"sign": "as of electrons", "Hall_density_1e22_per_cm3": 0.75, "Hall_density_per_atom": 0.114, "Hall_mobility_for_each_nm_of_path_cm2_V_s": 2.61}, "PBEsol": {"sign": "as of electrons", "Hall_density_1e22_per_cm3": 0.792, "Hall_density_per_atom": 0.121, "Hall_mobility_for_each_nm_of_path_cm2_V_s": 2.51}, "LAK": {"sign": "as of electrons", "Hall_density_1e22_per_cm3": 0.753, "Hall_density_per_atom": 0.115, "Hall_mobility_for_each_nm_of_path_cm2_V_s": 2.58}, "HSE06": {"sign": "as of electrons", "Hall_density_1e22_per_cm3": 0.674, "Hall_density_per_atom": 0.102, "Hall_mobility_for_each_nm_of_path_cm2_V_s": 2.77}, "r²SCAN with spin–orbit coupling": {"sign": "as of electrons", "Hall_density_1e22_per_cm3": 0.752, "Hall_density_per_atom": 0.114, "Hall_mobility_for_each_nm_of_path_cm2_V_s": 2.59}}, "by_band_in_r²SCAN_for_equal_paths": {"about": "The bands near the Fermi level, upwards in energy, but for those with next to no part. Two that a screw axis sticks together on a face of the zone count as one.", "bands": [{"percent_of_the_conductivity": 42.3, "part_of_the_mean_Hall_coefficient_1e-10_m3_C": 13.3}, {"percent_of_the_conductivity": 57.7, "part_of_the_mean_Hall_coefficient_1e-10_m3_C": -21.7}]}, "magnetoresistance": {"about": "The rise of the resistivity in a field, in % and to no finer than 0.001, for equal paths. It depends only on the field times the path. A mean is over fields and currents along x, y and z. These values have no lab check.", "transverse_mean": {"r²SCAN": {"100 T nm": 2.6, "1000 T nm": 100.0}, "PBEsol": {"100 T nm": 2.5, "1000 T nm": 95.0}, "LAK": {"100 T nm": 2.7, "1000 T nm": 100.0}, "HSE06": {"100 T nm": 3.0, "1000 T nm": 110.0}, "r²SCAN with spin–orbit coupling": {"100 T nm": 3.0, "1000 T nm": 100.0}}, "longitudinal_mean": {"r²SCAN": {"100 T nm": 1.6, "1000 T nm": 54.0}, "PBEsol": {"100 T nm": 1.6, "1000 T nm": 58.0}, "LAK": {"100 T nm": 1.6, "1000 T nm": 52.0}, "HSE06": {"100 T nm": 1.8, "1000 T nm": 55.0}, "r²SCAN with spin–orbit coupling": {"100 T nm": 1.6, "1000 T nm": 53.0}}, "in_r²SCAN_at_100_T_nm": {"field along x": {"current along x": 1.7, "current along y": 1.7, "current along z": 3.3}, "field along y": {"current along x": 1.7, "current along y": 1.7, "current along z": 3.3}, "field along z": {"current along x": 2.9, "current along y": 2.9, "current along z": 1.3}}}, "Fermi_surface": {"r²SCAN": {"rho_lambda_1e-16_ohm_m2": {"along a": 26.2, "along c": 56.9, "mean": 31.9}, "mean_speed_1e5_m_s": 6.97, "ballistic_conductance_1e15_S_m2": {"(001)": 0.151, "(100)": 0.279, "(110)": 0.245, "(101)": 0.268, "(111)": 0.242}}, "PBEsol": {"rho_lambda_1e-16_ohm_m2": {"along a": 26.2, "along c": 51.5, "mean": 31.3}, "mean_speed_1e5_m_s": 6.47, "ballistic_conductance_1e15_S_m2": {"(001)": 0.161, "(100)": 0.281, "(110)": 0.245, "(101)": 0.271, "(111)": 0.243}}, "LAK": {"rho_lambda_1e-16_ohm_m2": {"along a": 26.0, "along c": 60.3, "mean": 32.1}, "mean_speed_1e5_m_s": 7.15, "ballistic_conductance_1e15_S_m2": {"(001)": 0.146, "(100)": 0.278, "(110)": 0.246, "(101)": 0.267, "(111)": 0.242}}, "HSE06": {"rho_lambda_1e-16_ohm_m2": {"along a": 26.8, "along c": 67.0, "mean": 33.5}, "mean_speed_1e5_m_s": 8.08, "ballistic_conductance_1e15_S_m2": {"(001)": 0.135, "(100)": 0.27, "(110)": 0.238, "(101)": 0.258, "(111)": 0.233}}, "r²SCAN with spin–orbit coupling": {"rho_lambda_1e-16_ohm_m2": {"along a": 26.3, "along c": 56.9, "mean": 32.0}, "mean_speed_1e5_m_s": 6.92, "ballistic_conductance_1e15_S_m2": {"(001)": 0.151, "(100)": 0.277, "(110)": 0.244, "(101)": 0.267, "(111)": 0.241}}}, "at_0_K": {"Hall_coefficient_1e-10_m3_C": {"r²SCAN": {"equal_mean_free_paths": {"field along a": -12.5, "field along c": -0.632, "mean": -8.54}, "equal_relaxation_times": {"field along a": -8.82, "field along c": 3.38, "mean": -4.75}}}, "largest_change_of_a_component_with_finer_meshes_and_sheets_in_r²SCAN": {"equal_mean_free_paths": {"1e-10_m3_C": 0.017, "percent_of_the_largest_component": 0.1}, "equal_relaxation_times": {"1e-10_m3_C": 0.023, "percent_of_the_largest_component": 0.3}}}, "copper_calculated_likewise": {"Hall_coefficient_at_295_K_1e-10_m3_C": {"with_the_phonons'_scattering": {"r²SCAN": -0.399, "PBEsol": -0.389, "RPBE": -0.477}, "equal_mean_free_paths": {"r²SCAN": -0.357, "PBEsol": -0.358, "LAK": -0.35, "HSE06": -0.375}, "equal_relaxation_times": {"r²SCAN": -0.452, "PBEsol": -0.453, "LAK": -0.444, "HSE06": -0.472}}, "transverse_magnetoresistance_at_100_T_nm_percent": {"r²SCAN": 0.027, "PBEsol": 0.027, "LAK": 0.027, "HSE06": 0.028}}, "structure_in_r²SCAN": {"conventional_cell": {"lengths_A": [3.5772, 3.5772, 9.5122], "angles_deg": [90.0, 90.0, 90.0]}, "primitive_vectors_A": [[3.5772, 0.0, 0.0], [0.0, 3.5772, 0.0], [0.0, 0.0, 9.5122]], "fractional_sites": [["Zr", 0.5, 0.0, 0.2713], ["Zr", 0.0, 0.5, 0.7287], ["Cu", 0.0, 0.0, 0.0], ["Cu", 0.5, 0.5, 0.0], ["Si", 0.0, 0.0, 0.5], ["Si", 0.5, 0.5, 0.5], ["P", 0.5, 0.0, 0.8312], ["P", 0.0, 0.5, 0.1688]]}, "notes_on_the_results": {"doubts": ["For a field along at least one axis, the Hall coefficient's sign depends on the scattering.", "In r²SCAN its bands' parts of the mean Hall coefficient for equal paths nearly cancel, so unequal scattering could change even its sign.", "In r²SCAN its ρλ differs 2.2-fold between directions, so a polycrystal's Hall coefficient can lie far from this mean."]}, "run_times": ["r²SCAN relaxation of the crystal, with a search for lower electronic states, in our DFT code (8 atoms): 68 s on 32 vCPUs (AMD EPYC).", "r²SCAN Fermi sheets at 295 K, with their orbits in a magnetic field, in our DFT code (8 atoms): 177 s on 16 vCPUs (Intel Xeon).", "r²SCAN Fermi sheets at 0 K, with their orbits in a magnetic field, in our DFT code, 2 runs (8 atoms): 14 to 57 s each on 16 vCPUs (AMD EPYC 9755, Intel Xeon).", "PBEsol Fermi sheets at 295 K, with their orbits in a magnetic field, in our DFT code (8 atoms): 42 s on 16 vCPUs (AMD EPYC).", "LAK Fermi sheets at 295 K, with their orbits in a magnetic field, in our DFT code (8 atoms): 97 s on 16 vCPUs (Intel Xeon).", "HSE06 Fermi sheets at 295 K, with their orbits in a magnetic field, in our DFT code (8 atoms): 139 s on 16 vCPUs (Intel Xeon).", "r²SCAN with spin–orbit coupling Fermi sheets at 295 K, with their orbits in a magnetic field, in our DFT code, in which at least one calculation stopped for want of memory: 98 s on 16 vCPUs (AMD EPYC).", "r²SCAN with spin–orbit coupling Fermi sheets at 295 K, with their orbits in a magnetic field, in our DFT code (8 atoms): 85 s on 16 vCPUs (AMD EPYC 9755).", "r²SCAN phonons and their Hall coefficient, in our DFT code (8 atoms): 6,378 s on 32 vCPUs (Intel Xeon).", "r²SCAN with spin–orbit coupling Fermi sheets at 295 K, for the sum over their triangles, in our DFT code (8 atoms): 85 s on 16 vCPUs (AMD EPYC)."]}